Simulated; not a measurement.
{"formula": "Bi2Sn2Te5", "space_group": "P-3m1", "property": "spin–orbit splittings at the band edges", "method": {"name": "r²SCAN with spin–orbit coupling", "program": "dft", "known_error": "In our tests on 11 semiconductors with no atom heavier than tellurium, r²SCAN's split-off energies were typically 5% under the measured ones (in Carrier and Wei, arXiv:cond-mat/0403409), while its gaps are usually too narrow, and its spin splittings have had only one test against measurement (Sakano et al., arXiv:1205.3005)."}, "notes": ["The bands, and so the gap, were made self-consistent with spin–orbit coupling, with no atom moved.", "The remaining notes are on the crystal's structure and ground state.", "Without spin–orbit coupling, the gap in r²SCAN+rVV10 of a compound of Pb, Bi or Po can be far wider than the real one, as it is in PbTe and Bi₂Te₃.", "With spin–orbit coupling a gap in r²SCAN+rVV10 is usually too narrow, so it needn't be nearer the real one than the gap without."], "structure": {"cell": {"a": 4.43, "c": 17.761}, "sites": [["Bi", "2c", 0, 0, 0.323], ["Sn", "2d", "1/3", "2/3", 0.1048], ["Te", "1a", 0, 0, 0], ["Te", "2d", "1/3", "2/3", 0.4179], ["Te", "2d", "1/3", "2/3", 0.7923]], "relaxed_in": "r²SCAN+rVV10", "starting_structure": "a calculated one from the Open Quantum Materials Database"}, "values": {"r²SCAN_gap_without_the_coupling_eV": 0.6, "r²SCAN_gap_with_the_coupling_eV": 0.0}, "ground_state": {"method": "r²SCAN+rVV10", "program": "dft", "energy_above_hull_meV_per_atom": 3, "magnetic_order": "none"}, "notes_on_the_results": {"notes": ["With the coupling any gap is under 0.05 eV in this functional, so there are no band edges to tell of."]}, "run_times": {"this_property": ["r²SCAN single point, 2 runs (9 atoms): 9 s (36 k-points) and 9 s (225 k-points) on 4 vCPUs.", "r²SCAN single point with band energies, 2 runs (9 atoms, 98 k-points): 14 s (bands at 23 k-points) and 29 s (bands at 71 k-points) on 4 vCPUs (Intel Xeon).", "r²SCAN+SOC single point with band energies (9 atoms, 72 k-points, with a search for the band edges over many further k-points): 19 s on 16 vCPUs (AMD EPYC).", "Together these used 9.1 vCPU-minutes."]}}